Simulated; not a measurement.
{"material": "amorphous Si₂Tm₂O₇ on 4H-SiC", "family": "amorphous insulators on GaN and silicon carbide", "design": {"channel": "4H-SiC", "host": "Si", "guest": "Tm", "share": 0.5, "nitrogen": 0}, "what": "one cell of amorphous Si₂Tm₂O₇", "formula": "Tm20O70Si20", "method": "Quenched from the melt with the learned potential PET-MAD, which also gave the vibrations, and relaxed with its cell in r²SCAN (our DFT code). The gap with vibrations is from one snapshot, so its difference from the gap at rest is noisy. A gap is at Γ. It passes over one filled level for every 20 anions, and up to as many empty ones that are spread over fewer than ten atoms. The optical permittivity is from r²SCAN in VASP.", "check_against_measurements": {"summary": "Barriers for holes were compared with 18 photoemission values from three groups, mostly of simple oxides on GaN. A change of insulator within one group's values was 0.63 eV off, against 1.03 eV for predicting no change, but among the metal oxides alone it was hardly better than predicting no change. Barriers for electrons failed the same check (1.6 eV off, no better than no change), and oxynitrides, the interface's own dipole and the other properties are unchecked.", "properties": {"barrier for holes": {"bar": "missed, with an error in a change of 0.63 eV, where 0.5 was allowed and predicting no change gives 1.03", "least_change_taken_as_resolved": "0.65 eV"}}, "failed": {"barrier for electrons": "an error in a change of 1.63 eV, against a bar of 0.50 and 1.60 for predicting no change"}}, "known_limit": "Against 12 measured cases on GaN and SiC, ten of this method's conduction edges were within about 0.8 eV, as often high as low. MgO's was about 3 eV too low, and that of an oxide of Al and Ti 1.5 eV too high. So a change in the barrier for electrons between insulators was no better than predicting none. Where our DFT code holds a lanthanide's 4f shell in the core, it uses pslibrary's PAW files with an added f projector. That projector was set by agreement with VASP, so a repeat in VASP isn't wholly independent.", "caveats": ["The learned potential treated Tm as Lu. DFT has Tm with its 4f shell in the core, so the edges leave out any 4f levels.", "By our own rule, a cell is partly crystallised if its cations' strongest Bragg peak is over half a perfect crystal's. Glassy ones have 0.15 to 0.4 of it, and some lie between.", "The hybrid's gaps of these glasses can miss those of real films by about 2 eV either way. Silica's is 9.9 eV against a measured 8.9 (Afanas'ev and Stesmans, 2000), and MgO's barriers on GaN are 2.3 eV for holes and 0.1 for electrons, against a measured 1.2 and 2.8 (Supardan and colleagues, 2019)."], "quench_ps": 13.8, "partly_crystallised": false, "density_g_cm3": 5.885, "optical_permittivity_zz": 3.009, "gap_ev": {"r2scan": 4.737, "hse06": 5.817, "dielectric_dependent_pbe0": 7.342, "dielectric_dependent_pbe0_with_vibrations": 7.065}, "cations": {"Si": {"anions_around": 4.0, "median_bond_angstrom": 1.622}, "Tm": {"anions_around": 7.25, "median_bond_angstrom": 2.306}}, "largest_force_left_ev_angstrom": 0.027, "structure_from_learned_potential": {"lattice_angstrom": [[11.262, 0.0, 0.0], [0.0, 11.262, 0.0], [0.0, 0.0, 11.262]], "sites_fractional": [["O", 0.8218, 0.2762, 0.3009], ["Si", 0.5933, 0.0571, 0.2405], ["O", 0.0345, 0.1597, 0.084], ["O", 0.1964, 0.318, 0.1365], ["Si", 0.3274, 0.8127, 0.0157], ["O", 0.8332, 0.6271, 0.4926], ["Si", 0.8511, 0.3953, 0.2307], ["O", 0.2346, 0.6679, 0.7082], ["O", 0.5519, 0.153, 0.5088], ["Tm", 0.2919, 0.5624, 0.1717], ["O", 0.4234, 0.6203, 0.5907], ["Tm", 0.7942, 0.6808, 0.2884], ["O", 0.3404, 0.4538, 0.0091], ["Tm", 0.2283, 0.5973, 0.5251], ["O", 0.6535, 0.2866, 0.8511], ["O", 0.8349, 0.9662, 0.6825], ["O", 0.8886, 0.6419, 0.1121], ["Tm", 0.733, 0.581, 0.0075], ["Si", 0.0835, 0.0673, 0.3663], ["O", 0.1739, 0.2278, 0.6881], ["O", 0.202, 0.0973, 0.909], ["Si", 0.7411, 0.188, 0.9109], ["Si", 0.7469, 0.6925, 0.7659], ["O", 0.7162, 0.7419, 0.8983], ["Tm", 0.8303, 0.9128, 0.8925], ["O", 0.7055, 0.0526, 0.8868], ["O", 0.2222, 0.4291, 0.6116], ["O", 0.5618, 0.4966, 0.9945], ["Si", 0.5428, 0.6624, 0.2577], ["Tm", 0.0877, 0.775, 0.7939], ["O", 0.0779, 0.3404, 0.9398], ["O", 0.5816, 0.0539, 0.0953], ["Tm", 0.3306, 0.8942, 0.3103], ["O", 0.6872, 0.7457, 0.6461], ["O", 0.8587, 0.3907, 0.5294], ["Tm", 0.5882, 0.3367, 0.1334], ["O", 0.3654, 0.1338, 0.1027], ["Tm", 0.7864, 0.3749, 0.7353], ["O", 0.556, 0.4257, 0.4213], ["Tm", 0.3395, 0.9667, 0.7904], ["O", 0.5045, 0.9638, 0.295], ["Si", 0.8287, 0.9848, 0.3624], ["Tm", 0.0932, 0.9627, 0.0302], ["O", 0.2559, 0.8503, 0.133], ["O", 0.8974, 0.9695, 0.0598], ["O", 0.2446, 0.8034, 0.4627], ["O", 0.8884, 0.735, 0.7584], ["Tm", 0.8587, 0.1259, 0.1461], ["Tm", 0.0548, 0.3235, 0.5648], ["O", 0.338, 0.0741, 0.4143], ["O", 0.6018, 0.1966, 0.2735], ["O", 0.9603, 0.159, 0.6212], ["O", 0.1213, 0.6147, 0.1445], ["Si", 0.2874, 0.313, 0.6607], ["O", 0.4316, 0.5787, 0.8144], ["O", 0.4267, 0.9173, 0.9895], ["O", 0.0288, 0.7817, 0.9918], ["O", 0.1919, 0.921, 0.6775], ["O", 0.9614, 0.3736, 0.1416], ["O", 0.7943, 0.0606, 0.4777], ["O", 0.4526, 0.1263, 0.8975], ["O", 0.7343, 0.4501, 0.166], ["O", 0.3836, 0.6753, 0.0218], ["Si", 0.9905, 0.4467, 0.878], ["O", 0.6228, 0.3816, 0.6248], ["O", 0.6474, 0.6934, 0.1623], ["Si", 0.4342, 0.5475, 0.952], ["Tm", 0.0446, 0.1373, 0.7999], ["Si", 0.4431, 0.4406, 0.3378], ["O", 0.111, 0.2059, 0.3949], ["O", 0.8865, 0.5044, 0.3211], ["O", 0.9484, 0.0474, 0.3094], ["O", 0.7338, 0.0104, 0.2579], ["O", 0.4973, 0.5231, 0.224], ["O", 0.0457, 0.5735, 0.9242], ["Si", 0.9106, 0.5104, 0.4669], ["Tm", 0.3009, 0.2533, 0.9489], ["Si", 0.0206, 0.6524, 0.0509], ["Tm", 0.5429, 0.2239, 0.7128], ["O", 0.3616, 0.2666, 0.5441], ["O", 0.4259, 0.8067, 0.7498], ["O", 0.7166, 0.5537, 0.752], ["O", 0.853, 0.4525, 0.9188], ["O", 0.2358, 0.8356, 0.9079], ["O", 0.7334, 0.2298, 0.0514], ["O", 0.3733, 0.316, 0.7754], ["O", 0.9887, 0.414, 0.7383], ["O", 0.0513, 0.5116, 0.4846], ["Si", 0.4122, 0.1292, 0.522], ["Si", 0.067, 0.2985, 0.0811], ["Si", 0.38, 0.6775, 0.7188], ["Tm", 0.2771, 0.1978, 0.2683], ["O", 0.8421, 0.8451, 0.3821], ["O", 0.0143, 0.9571, 0.8482], ["O", 0.0822, 0.9762, 0.4767], ["O", 0.1721, 0.0259, 0.2597], ["O", 0.6202, 0.6588, 0.38], ["O", 0.4133, 0.723, 0.2613], ["Si", 0.8327, 0.0926, 0.6175], ["Si", 0.1504, 0.8706, 0.5502], ["O", 0.7353, 0.1926, 0.6464], ["O", 0.8745, 0.21, 0.8584], ["Si", 0.4593, 0.0554, 0.0227], ["Tm", 0.8598, 0.8043, 0.577], ["Tm", 0.6805, 0.2758, 0.4584], ["Tm", 0.6054, 0.5692, 0.5666], ["O", 0.4081, 0.074, 0.6542], ["O", 0.4149, 0.3273, 0.2552], ["O", 0.0494, 0.7725, 0.5857], ["O", 0.3185, 0.508, 0.3672]]}, "structure_after_r2scan": {"lattice_angstrom": [[11.358, 0.18, 0.097], [0.18, 11.159, -0.227], [0.097, -0.227, 11.275]], "sites_fractional": [["O", 0.8133, 0.2734, 0.2912], ["Si", 0.5891, 0.059, 0.2482], ["O", 0.0031, 0.1463, 0.0656], ["O", 0.1822, 0.2845, 0.1211], ["Si", 0.3294, 0.8147, 0.0148], ["O", 0.8324, 0.6302, 0.4892], ["Si", 0.8493, 0.3916, 0.2269], ["O", 0.2354, 0.671, 0.7145], ["O", 0.5533, 0.1462, 0.495], ["Tm", 0.2906, 0.6043, 0.1771], ["O", 0.4244, 0.6204, 0.5942], ["Tm", 0.7971, 0.667, 0.2829], ["O", 0.3394, 0.4585, 0.021], ["Tm", 0.2193, 0.6013, 0.5318], ["O", 0.6528, 0.2746, 0.8401], ["O", 0.8392, 0.9751, 0.7078], ["O", 0.8855, 0.6403, 0.1038], ["Tm", 0.7281, 0.5846, 0.006], ["Si", 0.0781, 0.0724, 0.3576], ["O", 0.1759, 0.2254, 0.6829], ["O", 0.2111, 0.1016, 0.9032], ["Si", 0.7524, 0.2053, 0.9139], ["Si", 0.7522, 0.6956, 0.7599], ["O", 0.7198, 0.7406, 0.8963], ["Tm", 0.844, 0.8998, 0.9056], ["O", 0.7544, 0.0648, 0.9414], ["O", 0.2222, 0.4296, 0.6132], ["O", 0.5611, 0.493, 0.9927], ["Si", 0.5464, 0.6691, 0.2613], ["Tm", 0.0902, 0.784, 0.79], ["O", 0.0659, 0.3219, 0.9294], ["O", 0.5933, 0.0461, 0.1008], ["Tm", 0.3252, 0.9013, 0.3141], ["O", 0.6906, 0.7565, 0.6471], ["O", 0.8578, 0.3914, 0.5256], ["Tm", 0.5854, 0.3534, 0.141], ["O", 0.3788, 0.1388, 0.1079], ["Tm", 0.7855, 0.3722, 0.723], ["O", 0.5469, 0.4324, 0.4182], ["Tm", 0.3392, 0.9742, 0.791], ["O", 0.496, 0.9705, 0.2939], ["Si", 0.8386, 0.9709, 0.3577], ["Tm", 0.0873, 0.954, 0.0442], ["O", 0.2548, 0.8276, 0.1388], ["O", 0.9009, 0.9401, 0.0833], ["O", 0.2479, 0.8055, 0.4644], ["O", 0.8916, 0.7374, 0.7518], ["Tm", 0.8258, 0.1078, 0.1324], ["Tm", 0.0556, 0.3217, 0.5656], ["O", 0.3292, 0.0811, 0.4156], ["O", 0.5966, 0.2026, 0.2694], ["O", 0.9641, 0.1549, 0.6195], ["O", 0.1141, 0.619, 0.1464], ["Si", 0.2853, 0.3135, 0.6665], ["O", 0.4249, 0.5677, 0.8155], ["O", 0.4291, 0.9154, 0.0056], ["O", 0.03, 0.7706, 0.9804], ["O", 0.1877, 0.9333, 0.6769], ["O", 0.9573, 0.3716, 0.1328], ["O", 0.8178, 0.008, 0.496], ["O", 0.4637, 0.1137, 0.8997], ["O", 0.734, 0.4663, 0.1791], ["O", 0.3901, 0.6779, 0.0185], ["Si", 0.9831, 0.4363, 0.8747], ["O", 0.6189, 0.3825, 0.6185], ["O", 0.6461, 0.6976, 0.1631], ["Si", 0.4318, 0.542, 0.9537], ["Tm", 0.0501, 0.1353, 0.8006], ["Si", 0.4342, 0.4542, 0.3379], ["O", 0.1057, 0.2114, 0.3902], ["O", 0.8981, 0.4952, 0.3204], ["O", 0.9435, 0.0525, 0.3073], ["O", 0.7272, 0.011, 0.2788], ["O", 0.495, 0.5309, 0.2261], ["O", 0.0469, 0.5536, 0.9288], ["Si", 0.9113, 0.5096, 0.4665], ["Tm", 0.3058, 0.2518, 0.9579], ["Si", 0.0186, 0.6456, 0.0467], ["Tm", 0.5397, 0.2293, 0.7017], ["O", 0.3741, 0.2663, 0.5566], ["O", 0.4236, 0.8019, 0.7648], ["O", 0.72, 0.5573, 0.7363], ["O", 0.8451, 0.4539, 0.9115], ["O", 0.2361, 0.8463, 0.9138], ["O", 0.7349, 0.2621, 0.05], ["O", 0.3676, 0.3131, 0.7826], ["O", 0.9854, 0.4102, 0.7333], ["O", 0.0496, 0.5112, 0.4915], ["Si", 0.4154, 0.125, 0.5186], ["Si", 0.0521, 0.2796, 0.0687], ["Si", 0.3798, 0.673, 0.7255], ["Tm", 0.2744, 0.2042, 0.2667], ["O", 0.8617, 0.8297, 0.3609], ["O", 0.0189, 0.9597, 0.8636], ["O", 0.089, 0.9814, 0.4652], ["O", 0.1685, 0.0299, 0.2479], ["O", 0.622, 0.6623, 0.3816], ["O", 0.4194, 0.7356, 0.268], ["Si", 0.8399, 0.0878, 0.6234], ["Si", 0.1498, 0.88, 0.5475], ["O", 0.7365, 0.1893, 0.6253], ["O", 0.8727, 0.2235, 0.8388], ["Si", 0.4711, 0.0527, 0.0277], ["Tm", 0.8569, 0.8149, 0.5721], ["Tm", 0.6731, 0.279, 0.4501], ["Tm", 0.6071, 0.5754, 0.5638], ["O", 0.4163, 0.0654, 0.6473], ["O", 0.4029, 0.3378, 0.2582], ["O", 0.0511, 0.7827, 0.5824], ["O", 0.3131, 0.5309, 0.3681]]}, "run_times": ["r²SCAN and HSE06 on the channel's crystal in our DFT code (8 atoms): 8 s on 16 vCPUs (Intel Xeon).", "melt, quench and vibrations of the glass with PET-MAD, 6 runs (110 atoms): 1,064 to 2,421 s each on 4 vCPUs (AMD EPYC, Intel Xeon).", "r²SCAN relaxation of the glass in our DFT code, 6 runs (110 atoms): 230 to 1,278 s each on 16 vCPUs (AMD EPYC, Intel Xeon).", "levels of the glass in our DFT code, once with HSE06 and twice with dielectric-dependent PBE0, 6 runs (110 atoms): 222 to 451 s each on 16 vCPUs (AMD EPYC, Intel Xeon).", "melt and quench of the insulator on the channel with PET-MAD, 10 runs (279 atoms): 735 to 2,079 s each on 16 vCPUs (AMD EPYC, Intel Xeon).", "r²SCAN relaxation of the stack in our DFT code, 10 runs (375 atoms): 223 to 399 s each on 16 vCPUs (AMD EPYC, Intel Xeon)."]}